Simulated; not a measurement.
{"formula": "FeNiAs", "space_group": "Pm", "property": "shifts of the vibrations at Γ with pressure", "method": {"name": "harmonic modes at Γ, from force constants by displacements in r²SCAN, in cells with 2% less and more volume, with the shape and atoms relaxed, in the same magnetic order", "program": "The DFT code, with our own scripts for the modes and their slopes", "known_error": "In our only test on a metal, Sb, the slope was nearly twice the measured one, while in 14 insulators without moments, half of 62 measured slopes, all under 10 cm⁻¹ per GPa, were met within 0.4."}, "notes": ["A Grüneisen parameter is −d ln ν/d ln V, and a slope is that times the frequency over the bulk modulus, both at zero pressure and 0 K.", "In our tests, two codes' Grüneisen parameters differed by up to 0.15 for lines above 170 cm⁻¹, and mostly by up to 0.4 for those from 90 to 150, and none under 90 was compared. For a line near 90 cm⁻¹ that pressure softens fast, they were −5.9 and −4.4.", "In our tests on 20 non-magnetic metals in r²SCAN, 1.5 times the k-points along each axis changed the highest line's Grüneisen parameter by 3% or less in 18, and by 10 and 14% in the other two.", "The cell's angles change too, so the axes' changes needn't add up to the volume's.", "The k-points can move a metal's low modes far: in our tests a denser mesh raised one by half in one metal, and made a large imaginary one real in another.", "Wavevectors q are in the reciprocal axes of the conventional cell.", "The remaining notes are on the crystal's structure and ground state.", "r²SCAN puts the magnetic metals Cr, Fe and Co too low in energy beside many of their compounds, so one that has been made can seem unstable, most of all where that element is among its competing phases.", "r²SCAN can give a metal moments that are too large, or that the real one lacks, and can choose the wrong order."], "caution": "Some of these results are doubtful; see the notes after them.", "values": {"highest_mode_slope_cm-1_per_GPa": 3.8, "highest_mode_gruneisen_parameter": 1.82, "least_gruneisen_parameter_of_modes_from_50_cm-1": 0.8, "modes": [{"frequency_cm-1": 98, "symmetry": "A′", "allowed_in": "Raman and infrared", "gruneisen_parameter": 2.5, "slope_cm-1_per_GPa": 1.8, "kinetic_energy_and_motion": "Fe 80%"}, {"frequency_cm-1": 109, "symmetry": "A′", "allowed_in": "Raman and infrared", "gruneisen_parameter": 2.2, "slope_cm-1_per_GPa": 1.7, "kinetic_energy_and_motion": "Fe 86%"}, {"frequency_cm-1": 111, "symmetry": "A″", "allowed_in": "Raman and infrared", "gruneisen_parameter": 2.1, "slope_cm-1_per_GPa": 1.7, "kinetic_energy_and_motion": "As 48%, Ni 41%"}, {"frequency_cm-1": 125, "symmetry": "A′", "allowed_in": "Raman and infrared", "gruneisen_parameter": 1.8, "slope_cm-1_per_GPa": 1.6, "kinetic_energy_and_motion": "Fe 52%, Ni 24%, As 24%"}, {"frequency_cm-1": 137, "symmetry": "A′", "allowed_in": "Raman and infrared", "gruneisen_parameter": 1.6, "slope_cm-1_per_GPa": 1.6, "kinetic_energy_and_motion": "Ni 43%, As 42%"}, {"frequency_cm-1": 137, "symmetry": "A″", "allowed_in": "Raman and infrared", "gruneisen_parameter": 3.2, "slope_cm-1_per_GPa": 3.2, "kinetic_energy_and_motion": "Ni 70%, As 23%"}, {"frequency_cm-1": 139, "symmetry": "A″", "allowed_in": "Raman and infrared", "gruneisen_parameter": 2.8, "slope_cm-1_per_GPa": 2.8, "kinetic_energy_and_motion": "Ni 53%, As 32%"}, {"frequency_cm-1": 143, "symmetry": "A′", "allowed_in": "Raman and infrared", "gruneisen_parameter": 0.8, "slope_cm-1_per_GPa": 0.9, "kinetic_energy_and_motion": "Fe 43%, Ni 34%, As 23%"}, {"frequency_cm-1": 149, "symmetry": "A″", "allowed_in": "Raman and infrared", "gruneisen_parameter": 2.6, "slope_cm-1_per_GPa": 2.8, "kinetic_energy_and_motion": "Ni 69%, As 20%"}, {"frequency_cm-1": 158, "symmetry": "A′", "allowed_in": "Raman and infrared", "gruneisen_parameter": 2.6, "slope_cm-1_per_GPa": 3.0, "kinetic_energy_and_motion": "Fe 53%, Ni 24%, As 23%"}, {"frequency_cm-1": 164, "symmetry": "A′", "allowed_in": "Raman and infrared", "gruneisen_parameter": 1.7, "slope_cm-1_per_GPa": 2.0, "kinetic_energy_and_motion": "Fe 93%"}, {"frequency_cm-1": 167, "symmetry": "A′", "allowed_in": "Raman and infrared", "gruneisen_parameter": 2.1, "slope_cm-1_per_GPa": 2.6, "kinetic_energy_and_motion": "Fe 48%, Ni 28%, As 25%"}, {"frequency_cm-1": 169, "symmetry": "A″", "allowed_in": "Raman and infrared", "gruneisen_parameter": 2.1, "slope_cm-1_per_GPa": 2.6, "kinetic_energy_and_motion": "Fe 83%, As 15%"}, {"frequency_cm-1": 174, "symmetry": "A″", "allowed_in": "Raman and infrared", "gruneisen_parameter": 2.33, "slope_cm-1_per_GPa": 2.9, "kinetic_energy_and_motion": "Fe 86%"}, {"frequency_cm-1": 196, "symmetry": "A′", "allowed_in": "Raman and infrared", "gruneisen_parameter": 2.05, "slope_cm-1_per_GPa": 2.9, "kinetic_energy_and_motion": "Ni 87%"}, {"frequency_cm-1": 224, "symmetry": "A″", "allowed_in": "Raman and infrared", "gruneisen_parameter": 1.84, "slope_cm-1_per_GPa": 3.0, "kinetic_energy_and_motion": "Fe 56%, As 44%"}, {"frequency_cm-1": 233, "symmetry": "A′", "allowed_in": "Raman and infrared", "gruneisen_parameter": 1.41, "slope_cm-1_per_GPa": 2.4, "kinetic_energy_and_motion": "As 73%, Fe 25%"}, {"frequency_cm-1": 240, "symmetry": "A′", "allowed_in": "Raman and infrared", "gruneisen_parameter": 1.32, "slope_cm-1_per_GPa": 2.3, "kinetic_energy_and_motion": "As 74%, Fe 23%"}, {"frequency_cm-1": 253, "symmetry": "A′", "allowed_in": "Raman and infrared", "gruneisen_parameter": 2.46, "slope_cm-1_per_GPa": 4.5, "kinetic_energy_and_motion": "Ni 89%; stretches Ni–As"}, {"frequency_cm-1": 260, "symmetry": "A′", "allowed_in": "Raman and infrared", "gruneisen_parameter": 2.01, "slope_cm-1_per_GPa": 3.8, "kinetic_energy_and_motion": "As 53%, Ni 44%; stretches Ni–As"}, {"frequency_cm-1": 271, "symmetry": "A′", "allowed_in": "Raman and infrared", "gruneisen_parameter": 1.81, "slope_cm-1_per_GPa": 3.5, "kinetic_energy_and_motion": "As 53%, Ni 45%; stretches Ni–As"}, {"frequency_cm-1": 276, "symmetry": "A″", "allowed_in": "Raman and infrared", "gruneisen_parameter": 2.43, "slope_cm-1_per_GPa": 4.8, "kinetic_energy_and_motion": "As 65%, Ni 33%; stretches Ni–As"}, {"frequency_cm-1": 283, "symmetry": "A′", "allowed_in": "Raman and infrared", "gruneisen_parameter": 1.91, "slope_cm-1_per_GPa": 3.9, "kinetic_energy_and_motion": "As 54%, Ni 45%; stretches Ni–As"}, {"frequency_cm-1": 291, "symmetry": "A′", "allowed_in": "Raman and infrared", "gruneisen_parameter": 1.82, "slope_cm-1_per_GPa": 3.8, "kinetic_energy_and_motion": "Ni 51%, As 49%; stretches Ni–As"}], "bulk_modulus_GPa": 139, "percent_change_of_axes_for_1_percent_of_volume": {"a": 0.3, "b": 0.34, "c": 0.33}}, "structure": {"cell": {"a": 5.995, "b": 3.665, "c": 6.039, "beta": 119.29}, "sites": [["Fe", "1a", 0, 0, 0], ["Fe", "1a", 0.1788, 0, 0.6258], ["Fe", "1a", 0.58, 0, 0.4178], ["Ni", "1b", 0.3412, 0.5, 0.0178], ["Ni", "1b", 0.582, 0.5, 0.7607], ["Ni", "1b", 0.8406, 0.5, 0.2664], ["As", "1a", 0.5954, 0, 0.0171], ["As", "1b", 0.2541, 0.5, 0.347], ["As", "1b", 0.9206, 0.5, 0.6806]], "relaxed_in": "r²SCAN", "starting_structure": "a calculated one from the Open Quantum Materials Database"}, "ground_state": {"method": "r²SCAN", "program": "dft", "energy_above_hull_meV_per_atom": 73, "magnetic_order": "antiferromagnetic"}, "notes_on_the_results": {"notes": ["If it's really a metal, free electrons largely hide the infrared lines.", "Its harmonic spectrum, by frozen waves, has a mode of 21i cm⁻¹ at q = (0, 1/2, 0), so the crystal may distort at 0 K, and all of this is for the undistorted structure. r²SCAN can invent an imaginary mode in a magnetic metal: in our test it gave a stable ferromagnet (hcp Co) a large one, in two programs.", "The remaining notes are on the crystal's structure and ground state.", "The crystal's relaxation began in space group P-62m with 9 atoms in the primitive cell, and didn't keep that symmetry.", "A non-collinear magnetic order, of which none was calculated, is likely to be lower."]}, "run_times": {"this_property": ["r²SCAN relaxation in a fixed cell, 7 runs (18 atoms, 392 k-points, spin-polarised): from 2.8 min (2 steps) to 6.3 min (6 steps) on 16 vCPUs (AMD EPYC), summing to 33 min.", "r²SCAN finite-difference Γ-point phonons with their ground state, 3 runs (18 atoms, 392 k-points, spin-polarised): 3.1 to 4.0 h each on 16 vCPUs (AMD EPYC), summing to 11 h.", "Together these used 179 vCPU-hours."]}}